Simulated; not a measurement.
{"step": "SiBr3I* → SiBr2I* + Br*", "face": "Mo₃Si(110)", "about": "Part of a network of reactions for the thermal atomic layer deposition of Mo3Si on itself. The slab was cut from the crystal at rev-vdW-DF2's lattice (a = 4.891 Å), and is 6.7 Å thick, with its lowest 44% of atoms held and Si outermost. In rev-vdW-DF2 it had the lowest surface energy of 15 endings of 5 low-index faces that aren't polar, each in its smallest cell, at chemical potentials midway between those of the film's equilibria with its two neighbouring solids. In rev-vdW-DF2's tests of this slab with Cl, CO and an adatom, a finer k-mesh than the energies' moved an energy of adsorption by up to 0.008 eV (0.5%), a wider cell (where the site was the same) by 0.005 eV (0.3%), and more held layers by 0.05 eV (3.1%), where the percentages are of those energies' mean size.", "method": "Plane-wave PAW DFT in our DFT code. rev-vdW-DF2 made the structures and vibrations, from starts that learned potentials proposed, and r²SCAN+rVV10, optB88-vdW and RPBE are single points on those structures. optB88-vdW is close kin to rev-vdW-DF2, so their agreement shows little, and RPBE has no dispersion, so it binds large fragments too weakly. A star marks what is adsorbed. Each fragment is alone in its cell on a clean face, where a film that grows is crowded and rough. Energies are electronic, with no zero-point energy unless they say so. The slab is Mo48Si24, with its lowest 32 atoms held, in a cell of 1.35 nm² by 25 Å, with a dipole correction. Its k-mesh is 2×2 shifted for structures and 3×3 shifted for energies, which are extrapolated from a Gaussian smearing of 0.2 eV. Each energy had a search for lower electronic states. rev-vdW-DF2's also tested for a magnet, and the other methods have spin only where it found one. Wavenumbers are with the slab held still, so by the reduced mass the stretch of a bond to one of its atoms is too low, by up to about half where that atom is much the lighter. Reactants and products are each at their lowest found, and apart, from runs that aren't among those timed here. For a metal complex that any cycle doses, a whole silane, H2, O2, O3 and N2O, that is only among the forms in which it lands from the gas. Free molecules and solids were relaxed in rev-vdW-DF2 too, in cells and meshes of their own, and each method has one cutoff for them and the slab. Atoms count as bonded within 1.22 times the sum of their covalent radii plus 0.1 Å, and hollows of different stacking aren't told apart.", "search": "The learned potential PET-MAD began 18 scans and 40 guesses with the bonds half made, and refined the lowest. Another learned potential climbed from 32 copies of the lowest tops. DFT tried 2 of the lowest paths, and a lower one may exist. Moves between sites and conformers are taken to be faster than the step. One calculator jumped between all these structures, which is the likely cause of any warning on its trajectory's energy.", "known_errors": ["Against 15 barriers of small molecules on Ru, Rh, Ir and NiAl, derived from measurements (three are those of functionals that match molecular beams, one of them RPBE), the mean absolute error was 0.41 eV (46% of the mean size) in rev-vdW-DF2, 0.50 (55%) in r²SCAN+rVV10, 0.35 (39%) in optB88-vdW and 0.16 (18%) in RPBE. On average rev-vdW-DF2 put the 7 from the gas 0.56 eV (77%) too low, the 5 splittings on the surface 0.29 eV (31%) too low and the 3 recombinations 0.28 eV (22%) too high. In rev-vdW-DF2, 29 differences between them of over 0.2 eV (0.87 on average) were 58% off, and 86% had the right sign. So rev-vdW-DF2 missed our pass mark (0.2 eV and 25%, with differences under 50% off and 85% right in sign). RPBE met it. Trends between faces are barely tested. No measured case had a halogen, a precursor or a large ligand, or was on Mo or a silicide.", "A random 162 steps were searched again on PET-MAD alone, about three times as hard and from another seed. In rev-vdW-DF2 its top was over 0.1 eV lower (about 14% of a typical barrier) in 24, and that much higher in 11. Only 10 of the lower ones were converged saddles that lead to the products, and those were at most 0.5 eV lower.", "As a test of the program alone, VASP made r²SCAN+rVV10 single points on the same structures for 1099 steps of smaller fragments without spin. Its barriers differed from our DFT code's by a mean 0.004 eV (0.6% of their mean size), and by at most 0.03."], "outcome": "The top is a saddle that was converged on DFT's forces, with a negative curvature along its mode. DFT relaxations from its two sides gave the structures before and after it. Those could stop at 0.05 eV/Å, so either may be a shelf and no true minimum. It's the highest point of a path of several stages, not all of which DFT followed. The reactants are still whole on both sides of this saddle, so it only changes how they're bound. A further search went on from there towards the products, and its top lies 0.90 eV lower in rev-vdW-DF2.", "top_above_the_reactants_eV": {"rev-vdW-DF2": 0.02, "r²SCAN+rVV10": 0.09, "optB88-vdW": 0.02, "RPBE": 0.08, "range": "0.07 eV, of values near zero (0.07 eV without RPBE)"}, "top_above_the_free_molecule_eV": {"rev-vdW-DF2": -0.88, "r²SCAN+rVV10": -0.79, "optB88-vdW": -0.93, "RPBE": 0.35, "range": "1.28 eV, 174% of their mean size (0.14 eV without RPBE)", "signs": "differ, but only by RPBE's"}, "reaction_energy_eV": {"rev-vdW-DF2": -1.65, "r²SCAN+rVV10": -1.55, "optB88-vdW": -1.6, "RPBE": -1.39, "range": "0.26 eV, 17% of their mean size (0.10 eV without RPBE)", "signs": "agree"}, "rates": {"about": "By transition-state theory, at kT/h over the highest in free energy of the top and the two sides, with no tunnelling, diffusion or count of equivalent paths. Where two fragments meet, a constant is per site, and is to be multiplied by both coverages. The adsorbate's atoms vibrate harmonically on a rigid slab, with imaginary modes and those under 50 cm⁻¹ raised to that, which understates the entropy of what is loosely bound.", "°C": [200, 300, 400], "forward": {"rev-vdW-DF2_zero_point_change_to_the_top_eV": -0.01, "rev-vdW-DF2_prefactor_over_the_top_at_300_°C_per_s": "2.4e+12", "log10_rate_constant_per_s": {"rev-vdW-DF2": [12.3, 12.3, 12.3], "r²SCAN+rVV10": [11.5, 11.7, 11.8], "optB88-vdW": [12.2, 12.3, 12.3], "RPBE": [11.6, 11.8, 11.9], "range": [0.8, 0.6, 0.5], "range_without_RPBE": [0.8, 0.6, 0.5]}}, "backward": {"rev-vdW-DF2_zero_point_change_to_the_top_eV": 0.0, "rev-vdW-DF2_prefactor_over_the_top_at_300_°C_per_s": "2.5e+12", "log10_rate_constant_per_s": {"rev-vdW-DF2": [-5.4, -2.3, -0.1], "r²SCAN+rVV10": [-5.1, -2.1, 0.1], "optB88-vdW": [-4.9, -1.9, 0.2], "RPBE": [-3.3, -0.6, 1.3], "range": [2.1, 1.7, 1.4], "range_without_RPBE": [0.5, 0.4, 0.3]}}, "from_the_gas": {"about": "Of an ideal gas that is trapped at every collision, and then either leaves or takes this step, on 15 sites a nm².", "collisions_per_site_and_s_at_10_Pa": [4100.0, 3700.0, 3400.0], "log10_chance_per_collision": {"rev-vdW-DF2": [0.0, 0.0, 0.0], "r²SCAN+rVV10": [0.0, 0.0, 0.0], "optB88-vdW": [0.0, 0.0, 0.0], "RPBE": [-9.0, -8.1, -7.5], "range": [9.0, 8.1, 7.5], "range_without_RPBE": [0.0, 0.0, 0.0]}}}, "in_rev-vdW-DF2": {"apart": {"SiBr3I*": "Br to 1 Mo; I to 1 Mo", "Br*": "Br to 1 Mo and 1 Si", "SiBr2I*": "Si to 1 Mo and 1 Si; Br to 1 Mo; I to 1 Mo"}, "along_the_path": {"before": {"eV_against_the_top_on_the_structures_mesh": -0.02, "parting_Si2–Br4_Å": 2.28, "bonded": "Br to 1 Mo; I to 1 Mo"}, "top": {"eV_against_the_top_on_the_structures_mesh": 0.0, "parting_Si2–Br4_Å": 2.32, "bonded": "Br to 1 Mo; I to 1 Mo"}, "after": {"eV_against_the_top_on_the_structures_mesh": -1.23, "parting_Si2–Br4_Å": 2.39, "bonded": "Br to 1 Mo (×2); Si to 1 Si; I to 1 Mo"}}, "at_the_top": {"bonds_to_the_slab_Å": {"Br4–Mo(s)": [2.89], "I5–Mo(s)": [2.85]}, "own_bonds_Å": {"Br1–Si2": 2.26, "Si2–Br3": 2.24, "Si2–Br4": 2.32, "Si2–I5": 2.63}, "bader_charge_e": -0.21, "bader_charges_e": {"Br1": -0.59, "Si2": 1.78, "Br3": -0.61, "Br4": -0.57, "I5": -0.21}, "work_function_eV": {"clean": 4.7, "with_it": 4.63}, "d_band_centre_of_the_bonded_atoms_when_clean_eV": -0.28, "largest_move_of_a_slab_atom_Å": 0.1, "wavenumbers_cm-1": "34i 22 28 35 44 52 60 79 92 106 107 140 337 388 411", "structure_Å": "Br1 0.00 0.00 3.20; Si2 -2.26 0.10 3.26; Br3 -2.84 -0.01 5.42; Br4 -3.12 -1.85 2.36; I5 -3.64 2.12 2.29; Mo(s) -2.85 -1.46 -0.50; Mo(s) -3.69 1.58 -0.51"}}, "notes": ["SiBr3I* is taken as it lands from the gas, with no full bond from its Si to the slab. A form with one may be much lower, and may be the one in which it lands on another face.", "In RPBE the reactant lies above the free molecule at this structure, so that method's rates here mean little."], "run_times": ["a search for a fragment's poses with the learned potential PET-MAD (77 atoms): 533 s on 16 vCPUs (AMD EPYC).", "a search for a step's saddles with the learned potential PET-MAD, 2 runs (77 atoms): 331 to 972 s each on 16 vCPUs (AMD EPYC, Intel Xeon).", "rev-vdW-DF2 search for a saddle and its ends in our DFT code, with the learned potential PET-MAD choosing the steps, 3 runs (77 atoms): 452 to 1,587 s each on 16 vCPUs (AMD EPYC, Intel Xeon).", "rev-vdW-DF2 relaxation of a slab in our DFT code (72 atoms): 31 s on 16 vCPUs (AMD EPYC).", "rev-vdW-DF2 single point on a slab in our DFT code, with a search for lower electronic states, 3 runs (72 to 77 atoms): 15 to 296 s each on 16 vCPUs (AMD EPYC).", "r²SCAN+rVV10 single point on a slab in our DFT code, with a search for lower electronic states, 2 runs (72 to 77 atoms): 108 to 148 s each on 16 vCPUs (AMD EPYC).", "optB88-vdW single point on a slab in our DFT code, with a search for lower electronic states, 2 runs (72 to 77 atoms): 43 to 71 s each on 16 vCPUs (AMD EPYC, Intel Xeon).", "RPBE single point on a slab in our DFT code, with a search for lower electronic states, 2 runs (72 to 77 atoms): 35 to 38 s each on 16 vCPUs (AMD EPYC).", "searches for saddles and their ends with a learned potential, and not DFT (77 atoms): 17 s on one shared H100.", "rev-vdW-DF2 force constants of an adsorbate by finite differences in our DFT code (77 atoms): 594 s on 16 vCPUs (Intel Xeon)."]}